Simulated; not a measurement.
{"formula": "Fr2SeCl4", "space_group": "I4/mmm", "property": "spin–orbit splittings at the band edges", "method": {"name": "r²SCAN with spin–orbit coupling", "program": "dft", "known_error": "In our tests on 11 semiconductors with no atom heavier than tellurium, r²SCAN's split-off energies were typically 5% under the measured ones (in Carrier and Wei, arXiv:cond-mat/0403409), while its gaps are usually too narrow, and its spin splittings have had only one test against measurement (Sakano et al., arXiv:1205.3005)."}, "notes": ["The bands, and so the gap, were made self-consistent with spin–orbit coupling, with no atom moved.", "The crystal has an inversion, which with time reversal keeps every level twofold, so no band's spins are split.", "Coordinates of k are in the reciprocal axes of the conventional cell.", "The remaining notes are on the crystal's structure and ground state.", "Nearly all the compounds of Fr from which the hull is built are copies of like elements' compounds, so a missing competing phase is likelier than usual.", "The gap of a halide in r²SCAN+rVV10 is typically 25 to 35% too narrow, by our tests."], "values": {"r²SCAN_gap_without_the_coupling_eV": 2.59, "r²SCAN_gap_with_the_coupling_eV": 2.59, "valence_top_at": "zone-boundary point k = (0.5, 0.5, 0.5)", "conduction_bottom_at": "near k = (0.51, 0, 0.01)", "valence_spin_splitting_meV": 0, "valence_spin_splitting_coefficient_α_eV_Å": 0, "conduction_spin_splitting_meV": 0, "conduction_spin_splitting_coefficient_α_eV_Å": 0}, "structure": {"cell": {"a": 7.452, "c": 9.648}, "sites": [["Fr", "4d", 0, 0.5, 0.25], ["Se", "2a", 0, 0, 0], ["Cl", "8h", 0.234, 0.234, 0]], "relaxed_in": "r²SCAN+rVV10", "starting_structure": "a guess, made by putting other elements into another crystal's structure, with its cell estimated from like compounds, by learned potentials and a fit to DFT's volumes"}, "ground_state": {"method": "r²SCAN+rVV10", "program": "dft", "energy_above_hull_meV_per_atom": 61, "magnetic_order": "none"}, "notes_on_the_results": {"notes": ["Without the coupling, neither edge is a threefold level that lies clear of the other bands, so no split-off energy is given."]}, "run_times": {"this_property": ["r²SCAN single point, 2 runs (7 atoms): 8 s (45 k-points) and 14 s (144 k-points) on 4 vCPUs (Intel Xeon).", "r²SCAN single point with band energies, 2 runs (7 atoms, 45 k-points): 12 s (bands at 20 k-points) and 16 s (bands at 38 k-points) on 4 vCPUs (Intel Xeon).", "r²SCAN+SOC single point with band energies (7 atoms, 45 k-points, with a search for the band edges over many further k-points): 82 s on 16 vCPUs (Intel Xeon).", "Together these used 25 vCPU-minutes."]}}